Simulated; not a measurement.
{"step": "SiH3OC(CH3)(CHC(CH3)(O))* → acac* + SiH3*", "abbreviations": {"acac": "acetylacetonate, C5H7O2"}, "face": "MnP-type RhSi(011)", "about": "Part of a network of reactions for the thermal atomic layer deposition of RhSi on itself. The slab was cut from the crystal at rev-vdW-DF2's lattice (a = 5.570, b = 3.107, c = 6.393 Å), and is 7.0 Å thick, with its lowest 50% of atoms held and Si outermost. In rev-vdW-DF2 it had the lowest surface energy of 38 endings of 9 low-index faces that aren't polar, each in its smallest cell, at chemical potentials midway between those of the film's equilibria with its two neighbouring solids. In rev-vdW-DF2's tests of this slab with Cl, CO and an adatom, a finer k-mesh than the energies' moved an energy of adsorption by up to 0.02 eV (1.2%), and more held layers by 0.05 eV (3.8%), where the percentages are of those energies' mean size. The film is taken to be this form of the crystal, though it may grow in another, or be amorphous.", "method": "Plane-wave PAW DFT in our DFT code. rev-vdW-DF2 made the structures and vibrations, from starts that learned potentials proposed, and r²SCAN+rVV10, optB88-vdW and RPBE are single points on those structures. optB88-vdW is close kin to rev-vdW-DF2, so their agreement shows little, and RPBE has no dispersion, so it binds large fragments too weakly. A star marks what is adsorbed. Each fragment is alone in its cell on a clean face, where a film that grows is crowded and rough. Energies are electronic, with no zero-point energy unless they say so. The slab is Rh48Si48, with its lowest 48 atoms held, in a cell of 1.58 nm² by 25 Å, with a dipole correction. Its k-mesh is 2×2 shifted for structures and 2×2 shifted for energies, which are extrapolated from a Gaussian smearing of 0.2 eV. Each energy had a search for lower electronic states. rev-vdW-DF2's also tested for a magnet, and the other methods have spin only where it found one. Wavenumbers are with the slab held still, so by the reduced mass the stretch of a bond to one of its atoms is too low, by up to about half where that atom is much the lighter. Reactants and products are each at their lowest found, and apart, from runs that aren't among those timed here. For a metal complex that any cycle doses, a whole silane, H2, O2, O3 and N2O, that is only among the forms in which it lands from the gas. Free molecules and solids were relaxed in rev-vdW-DF2 too, in cells and meshes of their own, and each method has one cutoff for them and the slab. Atoms count as bonded within 1.22 times the sum of their covalent radii plus 0.1 Å, and hollows of different stacking aren't told apart.", "search": "The learned potential PET-MAD began 36 scans and 80 guesses with the bonds half made, and refined the lowest, which it also tried at 24 other places. Another learned potential climbed from 32 copies of the lowest tops. DFT tried 3 of the lowest paths, and a lower one may exist. Moves between sites and conformers are taken to be faster than the step. One calculator jumped between all these structures, which is the likely cause of any warning on its trajectory's energy.", "known_errors": ["Against 15 barriers of small molecules on Ru, Rh, Ir and NiAl, derived from measurements (three are those of functionals that match molecular beams, one of them RPBE), the mean absolute error was 0.41 eV (46% of the mean size) in rev-vdW-DF2, 0.50 (55%) in r²SCAN+rVV10, 0.35 (39%) in optB88-vdW and 0.16 (18%) in RPBE. On average rev-vdW-DF2 put the 7 from the gas 0.56 eV (77%) too low, the 5 splittings on the surface 0.29 eV (31%) too low and the 3 recombinations 0.28 eV (22%) too high. In rev-vdW-DF2, 29 differences between them of over 0.2 eV (0.87 on average) were 58% off, and 86% had the right sign. So rev-vdW-DF2 missed our pass mark (0.2 eV and 25%, with differences under 50% off and 85% right in sign). RPBE met it. Trends between faces are barely tested. No measured case had a halogen, a precursor or a large ligand, or was on Mo or a silicide.", "A random 162 steps were searched again on PET-MAD alone, about three times as hard and from another seed. In rev-vdW-DF2 its top was over 0.1 eV lower (about 14% of a typical barrier) in 24, and that much higher in 11. Only 10 of the lower ones were converged saddles that lead to the products, and those were at most 0.5 eV lower.", "As a test of the program alone, VASP made r²SCAN+rVV10 single points on the same structures for 1099 steps of smaller fragments without spin. Its barriers differed from our DFT code's by a mean 0.004 eV (0.6% of their mean size), and by at most 0.03."], "outcome": "The top is a saddle that was converged on DFT's forces, with a negative curvature along its mode. DFT relaxations from its two sides gave the structures before and after it. Those could stop at 0.05 eV/Å, so either may be a shelf and no true minimum. It's the highest point of a path of several stages, not all of which DFT followed.", "top_above_the_reactants_eV": {"rev-vdW-DF2": 0.79, "r²SCAN+rVV10": 0.85, "optB88-vdW": 0.93, "RPBE": 0.87, "range": "0.14 eV, 16% of their mean size (0.14 eV without RPBE)"}, "top_above_the_free_molecule_eV": {"rev-vdW-DF2": -1.11, "r²SCAN+rVV10": -1.28, "optB88-vdW": -1.14, "RPBE": 0.58, "range": "1.86 eV, 181% of their mean size (0.17 eV without RPBE)", "signs": "differ, but only by RPBE's"}, "reaction_energy_eV": {"rev-vdW-DF2": -0.74, "r²SCAN+rVV10": -0.85, "optB88-vdW": -0.45, "RPBE": -0.44, "range": "0.41 eV, 66% of their mean size (0.40 eV without RPBE)", "signs": "agree"}, "rates": {"about": "By transition-state theory, at kT/h over the highest in free energy of the top and the two sides, with no tunnelling, diffusion or count of equivalent paths. Where two fragments meet, a constant is per site, and is to be multiplied by both coverages. The adsorbate's atoms vibrate harmonically on a rigid slab, with imaginary modes and those under 50 cm⁻¹ raised to that, which understates the entropy of what is loosely bound.", "°C": [200, 300, 400], "forward": {"rev-vdW-DF2_zero_point_change_to_the_top_eV": -0.08, "rev-vdW-DF2_prefactor_over_the_top_at_300_°C_per_s": "1.7e+13", "log10_rate_constant_per_s": {"rev-vdW-DF2": [5.6, 7.0, 8.0], "r²SCAN+rVV10": [5.0, 6.5, 7.6], "optB88-vdW": [4.1, 5.8, 6.9], "RPBE": [4.7, 6.3, 7.4], "range": [1.5, 1.2, 1.1], "range_without_RPBE": [1.5, 1.2, 1.1]}}, "backward": {"rev-vdW-DF2_zero_point_change_to_the_top_eV": -0.05, "rev-vdW-DF2_prefactor_over_the_top_at_300_°C_per_s": "2.2e+14", "log10_rate_constant_per_s": {"rev-vdW-DF2": [-1.6, 1.3, 3.3], "r²SCAN+rVV10": [-3.3, -0.1, 2.1], "optB88-vdW": [0.1, 2.7, 4.5], "RPBE": [0.8, 3.2, 5.0], "range": [4.1, 3.3, 2.9], "range_without_RPBE": [3.4, 2.8, 2.4]}}, "from_the_gas": {"about": "Of an ideal gas that is trapped at every collision, and then either leaves or takes this step, on 15 sites a nm².", "collisions_per_site_and_s_at_10_Pa": [7100.0, 6400.0, 5900.0], "log10_chance_per_collision": {"rev-vdW-DF2": [0.0, 0.0, 0.0], "r²SCAN+rVV10": [0.0, 0.0, 0.0], "optB88-vdW": [0.0, 0.0, 0.0], "RPBE": [-11.6, -10.5, -9.8], "range": [11.6, 10.5, 9.8], "range_without_RPBE": [0.0, 0.0, 0.0]}}}, "in_rev-vdW-DF2": {"apart": {"SiH3OC(CH3)(CHC(CH3)(O))*": "O to 1 Si; C to 1 Si", "acac*": "O to 1 Si (×2); C to 1 Rh (×2)", "SiH3*": "Si to 2 Rh; H to 1 Rh"}, "along_the_path": {"before": {"eV_against_the_top_on_the_structures_mesh": -0.33, "parting_O14–Si15_Å": 1.82, "bonded": "O to 1 Si (×2); Si to 1 Rh and 1 Si; H to 1 Rh"}, "top": {"eV_against_the_top_on_the_structures_mesh": 0.0, "parting_O14–Si15_Å": 2.18, "bonded": "O to 1 Si (×2); Si to 1 Rh"}, "after": {"eV_against_the_top_on_the_structures_mesh": -1.44, "parting_O14–Si15_Å": 3.44, "bonded": "O to 1 Si (×2); Si to 2 Rh; H to 1 Rh"}}, "at_the_top": {"bonds_to_the_slab_Å": {"O6–Si(s)": [1.78], "O14–Si(s)": [1.81], "Si15–Rh(s)": [2.38]}, "own_bonds_Å": {"C1–C5": 1.48, "C5–O6": 1.33, "C5–C7": 1.4, "C7–C9": 1.39, "C9–C10": 1.47, "C9–O14": 1.35, "O14–Si15": 2.18, "Si15–H16": 1.49, "Si15–H17": 1.55, "Si15–H18": 1.49}, "bader_charge_e": -0.71, "bader_charges_e": {"C1": 0.02, "C5": 0.64, "O6": -1.31, "C7": -0.03, "C9": 0.55, "C10": 0.01, "O14": -1.37, "Si15": 2.33}, "work_function_eV": {"clean": 4.84, "with_it": 4.15}, "d_band_centre_of_the_bonded_atoms_when_clean_eV": -2.07, "largest_move_of_a_slab_atom_Å": 0.19, "wavenumbers_cm-1": "484i 52 76 95 101 113 117 143 178 192 200 249 286 307 348 408 416 422 445 520 547 559 602 759 795 820 858 912 926 968 973 983 1000 1123 1240 1276 1325 1336 1348 1386 1396 1407 1443 1506 1846 2137 2164 2763 2864 2959 2967 3044 3058 3064", "structure_Å": "C1 0.00 0.00 2.92; H2 0.70 0.09 2.07; H3 0.07 -1.00 3.36; H4 0.32 0.75 3.66; C5 -1.37 0.32 2.46; O6 -1.52 1.51 1.89; C7 -2.46 -0.55 2.52; H8 -2.28 -1.63 2.57; C9 -3.79 -0.12 2.47; C10 -4.32 1.20 2.85; H11 -3.61 1.81 3.41; H12 -4.60 1.74 1.91; H13 -5.26 1.07 3.42; O14 -4.68 -0.96 1.90; Si15 -6.71 -1.74 1.95; H16 -7.20 -0.44 2.51; H17 -7.92 -2.52 1.38; H18 -6.15 -2.63 3.01; Si(s) -2.02 1.59 0.18; Si(s) -4.51 -1.06 0.11; Rh(s) -6.62 -2.24 -0.37"}}, "notes": ["SiH3OC(CH3)(CHC(CH3)(O))* is taken as it lands from the gas, with no full bond from its Si to the slab. A form with one may be much lower, and may be the one in which it lands on another face."], "run_times": ["a search for a fragment's poses with the learned potential PET-MAD (114 atoms): 1,216 s on 16 vCPUs (AMD EPYC).", "a search for a step's saddles with the learned potential PET-MAD (114 atoms): 9,560 s on 16 vCPUs (Intel Xeon).", "rev-vdW-DF2 search for a saddle and its ends in our DFT code, with the learned potential PET-MAD choosing the steps, 2 runs (114 atoms): 821 to 1,746 s each on 16 vCPUs (AMD EPYC).", "rev-vdW-DF2 relaxation of a slab in our DFT code (96 atoms): 34 s on 16 vCPUs (AMD EPYC).", "rev-vdW-DF2 single point on a slab in our DFT code, with a search for lower electronic states, 3 runs (96 to 114 atoms): 30 to 283 s each on 16 vCPUs (AMD EPYC).", "r²SCAN+rVV10 single point on a slab in our DFT code, with a search for lower electronic states, 2 runs (96 to 114 atoms): 138 to 494 s each on 16 vCPUs (AMD EPYC, Intel Xeon).", "optB88-vdW single point on a slab in our DFT code, with a search for lower electronic states, 2 runs (96 to 114 atoms): 26 to 51 s each on 16 vCPUs (AMD EPYC).", "RPBE single point on a slab in our DFT code, with a search for lower electronic states, 2 runs (96 to 114 atoms): 19 to 30 s each on 16 vCPUs (AMD EPYC).", "searches for saddles and their ends with a learned potential, and not DFT (114 atoms): 18 s on one shared H100.", "rev-vdW-DF2 force constants of an adsorbate by finite differences in our DFT code, 3 runs (114 atoms): 774 to 2,256 s each on 16 vCPUs (AMD EPYC, Intel Xeon)."]}